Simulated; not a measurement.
{"formula": "Ba2La4Sb3O2", "space_group": "I4/mmm", "property": "relaxed structure and formation energy", "method": {"name": "r²SCAN+rVV10", "program": "dft"}, "notes": ["A learned potential took the relaxation's first steps, and DFT finished it. No distortion of lower symmetry was looked for, except any that an order of spins or orbitals brings, so the crystal may be unstable against one.", "The values with spin–orbit coupling rest on a further run, with no atom moved. All the others leave it out.", "The hull is built from a list of measured and predicted phases of these elements, in the same method. Most of those were relaxed by a learned potential and then loosely by DFT, which in a few left the potential's cell as it was.", "The states at the Fermi level are averaged over about 0.1 eV.", "A label such as Sb1 counts that element's sites, in the structure's order.", "The formation energy is relative to bcc Ba, double hcp La, rhombohedral Sb and O₂ molecules.", "Our list of phases has no other structure of this formula, so none was compared."], "values": {"formation_energy_eV_per_atom": -2.004, "energy_above_hull_meV_per_atom": 30, "cohesive_energy_eV_per_atom": 5.23, "band_gap_eV": 0.0, "states_at_fermi_level_per_eV_per_atom": 0.35, "unenhanced_sommerfeld_coefficient_mJ_per_K2_per_mol_of_atoms": 0.82, "density_g_per_cm3": 6.12, "volume_Å3_per_atom": 30.27, "magnetic_order": "none", "formation_energy_with_spin_orbit_eV_per_atom": -2.005, "band_gap_with_spin_orbit_eV": 0.0, "states_at_fermi_level_with_spin_orbit_per_eV_per_atom": 0.35, "dimensions_of_bonding": 3, "is_polar": false, "nearest_neighbours_Å": {"La–O": 2.51, "Ba–O": 2.75, "La–Sb": 3.28}, "neighbours": {"Ba": "1 O at 2.75 Å and 5 Sb (4 at 3.58 and 1 at 3.69 Å)", "La": "2 O at 2.51 Å (160° apart), 4 Sb (2 at 3.28 and 2 at 3.46 Å) and 4 La at 3.50 Å", "Sb1": "8 La at 3.28 Å [distorted cube]", "Sb2": "4 La at 3.46 Å and 5 Ba (4 at 3.58 and 1 at 3.69 Å)", "O": "4 La at 2.51 Å and 1 Ba at 2.75 Å [OLa₄Ba square pyramid]"}, "lowest_mixture_of_other_formulas": [{"formula": "La9Sb5O5", "space_group": "P4/n", "share_of_atoms": 0.461, "formation_energy_eV_per_atom": -2.494, "structure_is_from": "the Materials Project"}, {"formula": "Ba5Sb3", "space_group": "P6_3/mcm", "share_of_atoms": 0.291, "formation_energy_eV_per_atom": -1.262, "structure_is_from": "the Materials Project"}, {"formula": "La2Sb", "space_group": "I4/mmm", "share_of_atoms": 0.127, "formation_energy_eV_per_atom": -1.091, "structure_is_from": "the Materials Project"}, {"formula": "LaO", "space_group": "Fm-3m", "share_of_atoms": 0.121, "formation_energy_eV_per_atom": -3.13, "structure_is_from": "the Materials Project"}], "energy_above_that_mixture_meV_per_atom": 30}, "structure": {"cell": {"a": 4.951, "c": 27.175}, "sites": [["Ba", "4e", 0, 0, 0.3038], ["La", "8g", 0, 0.5, 0.0792], ["Sb", "2a", 0, 0, 0], ["Sb", "4e", 0, 0, 0.1681], ["O", "4e", 0, 0, 0.405]], "relaxed_in": "r²SCAN+rVV10", "before_relaxation": {"source": "a calculated one from the Alexandria database", "space_group": "I4/mmm", "cell": {"a": 4.98, "c": 27.425}, "sites": [["Ba", "4e", 0, 0, 0.3035], ["La", "8g", 0, 0.5, 0.0791], ["Sb", "2a", 0, 0, 0], ["Sb", "4e", 0, 0, 0.1673], ["O", "4e", 0, 0, 0.4078]]}}, "notes_on_the_results": {"notes": ["No lower state came from starting with parallel or opposed spins."], "on_the_method": {"known_error": "On compounds with a large volume per atom in our tests, it missed measured formation enthalpies by 0.06 eV per atom and volumes by 1.7% on average. Its competing phases and elements may have used any of our builds. Put on one zero, their energies agreed within 0.13 meV per atom in nine of ten, but about one magnetic run in fifty ended in another state."}}, "run_times": {"relaxation_and_ground_state": ["The learned potential PET-MAD, first guess at the structure, which DFT may not use (11 atoms): 9 s on 4 vCPUs (AMD EPYC).", "r²SCAN+rVV10 single point, 9 runs (11 atoms): from 9 s (100 k-points, light settings) to 26 s (100 k-points, spin-polarised, light settings) on 4 vCPUs (AMD EPYC), summing to 2.6 min.", "r²SCAN+rVV10 single point, 3 runs (spin-polarised, light settings): from 10 s (11 atoms, 100 k-points) to 18 s (22 atoms, 64 k-points) on 16 vCPUs (AMD EPYC), summing to 40 s.", "r²SCAN+rVV10 relaxation (11 atoms, 128 k-points, 7 steps): 14 s on 16 vCPUs (AMD EPYC).", "r²SCAN+rVV10 single point with band energies (11 atoms, 128 k-points, bands at 91 k-points): 14 s on 16 vCPUs (AMD EPYC).", "r²SCAN+rVV10 single point with density of states (11 atoms, 64 k-points, 512-point k-mesh for the density of states): 12 s on 16 vCPUs (AMD EPYC).", "r²SCAN+rVV10+SOC single point with density of states (11 atoms, 64 k-points, 512-point k-mesh for the density of states): 37 s on 16 vCPUs (AMD EPYC).", "Together these used 42 vCPU-minutes."]}}